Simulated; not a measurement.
{"subject": "InAs with Sb on 3.12% of the As sites (5.6×10²⁰ cm⁻³)", "series": ["Dopants on 3.12% of the As sites of InAs (5.6×10²⁰ cm⁻³)", "Sb on As in InAs"], "host": {"name": "InAs", "space_group": "F-43m", "conventional_vectors_ang": {"a": [6.082, 0.0, 0.0], "b": [0.0, 6.082, 0.0], "c": [0.0, 0.0, 6.082]}, "about": "Its lattice was relaxed beforehand in our DFT code, with r²SCAN+rVV10.", "conduction_edge_at": "Γ", "valence_edge_at": "Γ"}, "cell": {"about": "One neutral dopant in a periodic cell with the undoped lattice, so the dopants form an ordered array, all of them substitutional, with no pairs, clusters or compensating defects. It doesn't show whether so much can be dissolved, or how much of it would be active in a real sample. In particular, one neutral dopant can't form a negative DX centre by taking another's electron.", "formula": "In32As31Sb", "nearest_dopants_apart_ang": 12.2, "vectors_ang": [[12.165, 0.0, 0.0], [0.0, 12.165, 0.0], [0.0, 0.0, 12.165]]}, "structure": {"method": "r²SCAN in VASP 6.6.1 (our patched build), on a k-mesh of 3×3×3, through Γ, with our own optimiser. PBEsol first relaxed 6 starts with no symmetry in a cell of 64 atoms: the dopant on its site, with its neighbours moved out or in, with a bond broken in either of two ways, and shaken. r²SCAN then relaxed the lowest few there, each with the symmetry that it nearly had, and the best once more with no symmetry and a bond stretched. A form with less symmetry is taken only if it's lower by about 0.03 eV. In r²SCAN, a dopant whose valence differs from the replaced atom's began with a moment, and unless one is given lost it, or was lower without it. A hybrid's own relaxation, which wasn't run, might trap a carrier that this leaves free.", "site": "As site, beside 4 In", "point_group": "-43m", "keeps_the_site's_symmetry": true, "dopant's_move_ang": 0.0, "bonds_ang": ["In 2.768", "In 2.768", "In 2.768", "In 2.768"], "the_replaced_atom's_bonds_ang": ["In 2.634", "In 2.634", "In 2.634", "In 2.634"], "atoms_near_the_dopant_ang": ["Sb 0.000 0.000 0.000", "In -1.598 -1.598 -1.598", "In -1.598 1.598 1.598", "In 1.598 -1.598 1.598", "In 1.598 1.598 -1.598"]}, "lattice_strain": {"method": "r²SCAN in VASP 6.6.1 (our patched build): the doped cell's stress, less the undoped cell's and corrected for the plane waves' cutoff and the forces left on its atoms, over the host's stiffness. This is the strain that would free the cell, to first order, averaged over the dopant's orientations. It includes the free carriers' own effect. The bands below are at the undoped lattice, and the gap's further change is the undoped host's under this strain, in r²SCAN.", "known_error": "Against measured lattices, for 17 dopants in Si, Ge, diamond, GaAs, GaSb and two oxides, the median error in the strain over the dopants' density was 0.25 Å³, or 9%, with every sign right, which passed our check. In those oxides, Nb's in SrTiO₃ was 1% too large, and Sn's in In₂O₃ 37% too small. It has no layered host.", "mean_linear_strain_percent": 0.223, "linear_strain_over_the_dopants'_density_ang3": 4.01, "gap's_further_change_eV": -0.037}, "bands": {"method": "Each method is a self-consistent run in VASP 6.6.1 (our patched build) on the structure above, with a Gaussian smearing of 0.08 eV and no spin–orbit coupling. Our own script unfolds its orbitals by projecting them on the host's Bloch states. A doped cell's band edge is where most of the weight of the host's edge state has gone, so the dopant's own states may lie in the gap beyond it. Where the dopant splits degenerate states, an edge or valley is the mean of those that fold onto one k-point of the cell. Changes are from the same cell with no dopant, and an edge's own shift is against the mean potential at the cores of the host's atoms beyond the dopant's neighbours. A share on an atom is that of the weight within all the atoms' spheres. Carriers count as free where over half of their orbital (or 35%, if that gives a whole number of them) lies on the host's few states nearest the edge, or nearly all on its nearest dozen, and the edge itself holds some. Two filled orbitals that share one such state evenly count as one. The plane waves reach 330 eV, with the PAW files As_GW, In_d_GW and Sb_GW. The array folds host states near the conduction edge onto each other, and the dopant's self-consistent potential mixes them. The scattering potential is the root-mean-square matrix element between those that first become nearly level, about 1.27 eV from the edge and 0.90 Å⁻¹ apart, times the cell's volume. Where a second band is nearly level at the same wavevector, the mean includes the element with it too, which may be zero by symmetry. In the Born approximation the rate of scattering between them goes as its square. It isn't a mobility, and says nothing of scattering between other states. It's left out where the dopant mixes them strongly with further levels.", "known_error": "For 11 isovalent dopants in tetrahedral hosts and In₂O₃, HSE06's change of gap, with the lattice free, always had the measured sign, and a median error of 0.02 eV, or 18% (15 to 34% in the meta-GGAs). It missed our check on the differences between one host's dopants. In our tests on F in ZnO and Al in Si, a cutoff of 620 eV with finer grids moved the meta-GGAs' change of gap, Fermi level and mass by at most 1%. For Al in 54 atoms of Si, a finer k-mesh moved HSE06's by 3%, 1% and under 1%. The array's shape matters. For 147 dopants in two shapes of cell, scaled to one concentration, r²SCAN's change of gap differed by a median of 0.012 eV (28% of it), and for one in ten by over 0.04 eV, or more than its own size. ", "HSE06, a screened hybrid": {"k_mesh": "2×2×2, shifted off Γ", "spin": "It was run without spin.", "outcome": "It gives no free carriers.", "undoped_gap_eV": 0.381, "gap_change_eV": 0.011, "conduction_edge": {"shift_eV": 0.045, "weight_kept_percent": 99, "on_the_dopant_percent": 1.2}, "valence_edge": {"shift_eV": 0.034, "weight_kept_percent": 98, "on_the_dopant_percent": 5.9}, "gap_between_the_cell's_filled_and_empty_bands_at_the_k_points_run_eV": 0.391, "conduction_band_at_the_level_that_one_electron_for_each_dopant_would_reach": {"slope_over_the_undoped_band's": 1.0, "at_each_pair_of_k_points": [1.0, 1.0, 1.0, 1.0], "with_only_the_seven_nearest_put_down_to_the_array": 1.0, "with_the_array's_own_slowing": 0.99, "weight_kept_percent": 97, "on_the_dopant_percent": 1.3, "mostly_in_its_shell": "p", "on_the_replaced_atom_when_undoped_percent": 1.2}, "scattering_potential_for_electrons_eV_ang3": 62.0}, "r²SCAN, a meta-GGA": {"k_mesh": "6×6×6, shifted off Γ", "spin": "It was run without spin.", "outcome": "It gives no free carriers.", "gap_change_eV": 0.01, "conduction_edge": {"shift_eV": 0.043, "weight_kept_percent": 99, "on_the_dopant_percent": 1.1}, "valence_edge": {"shift_eV": 0.033, "weight_kept_percent": 98, "on_the_dopant_percent": 5.7}, "conduction_band_at_the_level_that_one_electron_for_each_dopant_would_reach": {"slope_over_the_undoped_band's": 1.0, "at_each_pair_of_k_points": [1.0, 1.0, 1.0, 1.0], "with_only_the_seven_nearest_put_down_to_the_array": 1.0, "with_the_array's_own_slowing": 0.99, "weight_kept_percent": 96, "on_the_dopant_percent": 1.3, "mostly_in_its_shell": "p", "on_the_replaced_atom_when_undoped_percent": 1.1}, "scattering_potential_for_electrons_eV_ang3": 61.0}, "TASK, a meta-GGA made for band gaps": {"k_mesh": "6×6×6, shifted off Γ", "spin": "It was run without spin.", "outcome": "It gives no free carriers.", "gap_change_eV": 0.004, "conduction_edge": {"shift_eV": 0.042, "weight_kept_percent": 99, "on_the_dopant_percent": 1.2}, "valence_edge": {"shift_eV": 0.038, "weight_kept_percent": 98, "on_the_dopant_percent": 5.8}, "conduction_band_at_the_level_that_one_electron_for_each_dopant_would_reach": {"slope_over_the_undoped_band's": 1.0, "at_each_pair_of_k_points": [1.01, 1.01, 1.01, 1.0], "with_only_the_seven_nearest_put_down_to_the_array": 1.0, "with_the_array's_own_slowing": 1.0, "weight_kept_percent": 97, "on_the_dopant_percent": 1.4, "mostly_in_its_shell": "p", "on_the_replaced_atom_when_undoped_percent": 1.3}, "scattering_potential_for_electrons_eV_ang3": 66.0}, "LAK, a meta-GGA made for gaps and bonding": {"k_mesh": "6×6×6, shifted off Γ", "spin": "It was run without spin.", "outcome": "It gives no free carriers.", "gap_change_eV": 0.003, "conduction_edge": {"shift_eV": 0.041, "weight_kept_percent": 98, "on_the_dopant_percent": 1.2}, "valence_edge": {"shift_eV": 0.038, "weight_kept_percent": 98, "on_the_dopant_percent": 6.1}, "gap_between_the_cell's_filled_and_empty_bands_at_the_k_points_run_eV": 0.591, "conduction_band_at_the_level_that_one_electron_for_each_dopant_would_reach": {"slope_over_the_undoped_band's": 1.0, "at_each_pair_of_k_points": [1.0, 1.0, 1.0, 1.0], "with_only_the_seven_nearest_put_down_to_the_array": 1.0, "with_the_array's_own_slowing": 0.99, "weight_kept_percent": 97, "on_the_dopant_percent": 1.3, "mostly_in_its_shell": "p", "on_the_replaced_atom_when_undoped_percent": 1.2}, "scattering_potential_for_electrons_eV_ang3": 60.0}}, "run_times": ["PBEsol relaxation of a doped cell in VASP, 6 runs (64 atoms): 209 to 780 s each on 8 vCPUs (AMD EPYC, Intel Xeon).", "r²SCAN relaxation of a doped cell in VASP (64 atoms): 657 s on 16 vCPUs (AMD EPYC).", "r²SCAN relaxation of a doped cell in VASP (64 atoms): 2,474 s on 32 vCPUs (AMD EPYC).", "r²SCAN stress of the doped cell in VASP (64 atoms): 1,085 s on 32 vCPUs (AMD EPYC).", "r²SCAN stress of the undoped cell in VASP (64 atoms): 1,193 s on 32 vCPUs (AMD EPYC).", "r²SCAN bands of the doped cell in VASP (64 atoms): 1,384 s on 32 vCPUs (AMD EPYC).", "r²SCAN bands of the undoped cell in VASP (64 atoms): 890 s on 32 vCPUs (AMD EPYC).", "TASK bands of the doped cell in VASP (64 atoms): 1,035 s on 32 vCPUs (Intel Xeon).", "TASK bands of the undoped cell in VASP (64 atoms): 1,438 s on 32 vCPUs (AMD EPYC).", "LAK bands of the doped cell in VASP (64 atoms): 965 s on 32 vCPUs (Intel Xeon).", "LAK bands of the undoped cell in VASP (64 atoms): 1,113 s on 32 vCPUs (AMD EPYC).", "HSE06 bands of the doped cell in VASP (64 atoms): 6,295 s on 32 vCPUs (Intel Xeon).", "HSE06 bands of the undoped cell in VASP (64 atoms): 6,549 s on 32 vCPUs (AMD EPYC)."]}